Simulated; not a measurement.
{"what": "The passage of one S atom through monolayer 1H-MoS₂ with one S vacancy in the upper face.", "series": ["Non-metal atoms through monolayer 1H-MoS₂ with one S vacancy in the upper face (the atom changes)", "S atoms through openings in monolayer 1H-MoS₂ (the opening changes)", "S atoms through sheets with one chalcogen vacancy in the upper face (the sheet changes)"], "method": "Plane-wave PAW DFT in VASP 6.6.1, with Gaussian smearing of 0.01 eV, and a correction of the energy for the cell's dipole. Structures, and every value that names no other method, are from r²SCAN+rVV10 on Γ alone, at its own lattice constant. Structures, paths and vibrations are on quicker settings (450 eV, coarser grids and softer datasets), and the values under energies are single points at 500 eV. At each minimum and top the next lower total moment was tried too. So was the next higher, if the free guest and the empty sheet have that much, if moments were opposed, or if the gap for turning a spin was under 1.2 eV. Where a low-lying state had two or more unpaired electrons on separate atoms, one start with those opposed was tried as well. The values of HSE06+D3(BJ), rev-vdW-DF2, RPBE+D3(0) are single points at those structures, from r²SCAN+rVV10's lowest spin state and any of another total within 0.4 eV, and not their own minima or saddles. D3 is added by the library dftd3, with no three-body term. Each value under energies includes the change that r²SCAN+rVV10 gave on a shifted 2×2 k-mesh. The periodic cell is neutral, with one guest, and the sheet free-standing, with no substrate or field. Spin is collinear, with no spin–orbit coupling. Energies are static, with no zero-point or thermal terms, except where they say so.", "search": "The learned potential PET-MAD-S 1.6 proposed the structures: it dropped the atom on up to ten spots of each face (or of one, where they're alike) and put it at 16 random places in the sheet, all within 2.4 Å of the defect's middle, and relaxed 14 ways through, of which 3 had their minima relaxed in DFT. The minima and tops given here were then relaxed in r²SCAN+rVV10, with every atom free and the cell fixed, by our own optimiser. A hop's images were roughly relaxed across it, each with a spring to its proposed place, and its saddle was then converged with no spring. A saddle's order was tested only in the guest's own vibrations. The atom was also dropped into the widest channel in r²SCAN+rVV10 itself, and straight over the potential's best landing if that lay within the sheet and no other drop had reached it. The path is the lowest over all those hops, which may be joined through copies by symmetry. Hops that looked far lower than the highest weren't climbed. No path was tried on which the atom stays behind in place of one of the sheet's, or carries one away, so a lower route may exist.", "lab_check": "This kind missed its only measured barrier: r²SCAN+rVV10 gives 4.2 eV for H through flat graphene, four times the 1.0 eV that one lab infers for it (Sun et al., arXiv:1912.09220), perhaps of another process. H's binding to graphene is within 3% of a value inferred from its lifetime on graphite, and Si's bond in graphene's vacancy within 4% of its imaged length. Six of seven observed sites or moments are right. The exception is H on h-BN, which is seen on B in a thin film, and here rests unbonded. Nothing is checked for the chalcogenides, or for a barrier at a defect.", "known_errors": "The search can miss a lower path or minimum. Two random cases that were searched again, harder and from another seed, gave the same within 1 meV, which is too few to say how often. The cell's size is still untested for atoms. The other functionals are at the main one's lattice constant, so part of their spread is strain. In graphene and h-BN, RPBE gains about 0.8 eV for each Å by which the sheet's bonds lengthen in all, which can be most of a low barrier, and rev-vdW-DF2 a third of that. ", "definitions": "A minimum counts if the guest has pulled none of the sheet's atoms from its place and lies within 3.2 Å of the defect's axis, or else only where no other was found. A landing is the lowest such one that an atom dropped from that side relaxed into, which can lie within the sheet, or any lower one on the paths at over 2.1 Å from the middle on that side, if the way from there has the same top. A barrier is the path's top over that landing, so it leaves out the energy to get away again afterwards. The binding energy is the free atom's and the empty sheet's, less that of the deepest minimum that counts, which needn't lie on the path. A height is over the sheet's middle plane, as that lies about the atom.", "doubts": ["Some of these results are doubtful; see the notes after them."], "empty_sheet": {"cell": "Mo27S53", "lattice_constant_A": 3.176, "faces_are_alike": false, "widest_straight_channel_radius_to_the_nuclei_A": 1.77, "cell_moment_muB": 0, "gap_between_the_cells_levels_at_Γ_eV": {"r²SCAN+rVV10": 1.26, "HSE06+D3(BJ)": 1.72}, "about": "It was relaxed from the lowest form that an earlier search, in our DFT code, had found from starts near the plain cut. One whose atoms have hopped to other sites could be lower.", "largest_move_as_the_opening_relaxed_A": 0.1}, "free_atom_moment_muB": {"r²SCAN+rVV10": 2.0, "HSE06+D3(BJ)": 2.0, "rev-vdW-DF2": 2.0, "RPBE+D3(0)": 2.0}, "outcome": "In r²SCAN+rVV10 the top lies 0.8 eV over the free atom, so a landed atom leaves the sheet more easily than it passes, unless leaving has as high a barrier, which wasn't calculated. The guest is one of the sheet's own elements, so it can fill an empty site, or change places with one of the sheet's atoms. Only its own passage was searched, and such an exchange may be far easier, so no rate is given.", "energies": {"barrier_from_above_eV": {"r²SCAN+rVV10": 6.78, "HSE06+D3(BJ)": 6.72, "rev-vdW-DF2": 6.68, "RPBE+D3(0)": 6.51}, "barrier_from_below_eV": {"r²SCAN+rVV10": 2.83, "HSE06+D3(BJ)": 2.42, "rev-vdW-DF2": 2.8, "RPBE+D3(0)": 2.93}, "binding_energy_eV": {"r²SCAN+rVV10": 6.02, "HSE06+D3(BJ)": 6.46, "rev-vdW-DF2": 6.07, "RPBE+D3(0)": 5.67}, "top_over_the_free_atom_eV": {"r²SCAN+rVV10": 0.75, "HSE06+D3(BJ)": 0.26, "rev-vdW-DF2": 0.61, "RPBE+D3(0)": 0.84}, "deepest_minimum_over_an_adatom_on_the_perfect_sheet_eV": {"r²SCAN+rVV10": -4.02, "HSE06+D3(BJ)": -4.38, "rev-vdW-DF2": -3.94, "RPBE+D3(0)": -3.63}, "top_over_an_adatom_on_the_perfect_sheet_eV": {"r²SCAN+rVV10": 2.76, "HSE06+D3(BJ)": 2.34, "rev-vdW-DF2": 2.74, "RPBE+D3(0)": 2.87}}, "agreement": {"barrier_from_above": "The 4 functionals span 0.27 eV (4% of r²SCAN+rVV10's value), and agree on the sign.", "binding_energy": "The 4 functionals span 0.79 eV (13% of r²SCAN+rVV10's value), and agree on the sign.", "top_over_the_free_atom": "The 4 functionals span 0.58 eV (77% of r²SCAN+rVV10's value), and agree on the sign."}, "the_guest's_vibrations_per_cm": {"about": "Harmonic, and negative where imaginary. The sheet is held still, so the top's lowest, which is taken as the one along the path, can be real. Those under about 100, or 200 for H, are within the noise.", "at_the_landing_from_above": [319, 322, 362], "at_the_top": [74, 481, 487]}, "what_zero_point_energy_would_add_to_the_barrier_eV": 0.0, "landing_from_above": {"height_A": 1.56, "nearest_neighbours_A": {"Mo": [2.41, 2.41, 2.41]}, "moment_in_the_guest's_paw_sphere_muB": 0.0, "guest_bader_charge_e": -0.64, "largest_move_of_a_sheet_atom_A": 0.1, "cell_moment_muB": 0, "gap_between_the_cells_levels_at_Γ_eV": {"r²SCAN+rVV10": 1.78, "HSE06+D3(BJ)": 2.17}}, "landing_from_below": {"height_A": -3.47, "nearest_neighbours_A": {"S": [1.93]}, "moment_in_the_guest's_paw_sphere_muB": 0.0, "guest_bader_charge_e": -0.15, "largest_move_of_a_sheet_atom_A": 0.08, "cell_moment_muB": 0, "gap_between_the_cells_levels_at_Γ_eV": {"r²SCAN+rVV10": 1.25, "HSE06+D3(BJ)": 1.71}}, "top_of_the_path": {"height_A": -0.09, "nearest_neighbours_A": {"S": [2.14], "Mo": [2.23, 2.23, 2.26]}, "moment_in_the_guest's_paw_sphere_muB": 0.0, "guest_bader_charge_e": -0.6, "largest_move_of_a_sheet_atom_A": 0.7, "sheet_bonds_opened": ["Mo–S from 2.37 to 3.36 Å", "Mo–S from 2.37 to 3.36 Å"], "cell_moment_muB": {"r²SCAN+rVV10": 0.0, "HSE06+D3(BJ)": 2.0, "rev-vdW-DF2": 0.0, "RPBE+D3(0)": 0.0}, "largest_opposed_moments_in_the_atoms'_spheres_muB": {"r²SCAN+rVV10": [0.73, -0.73], "HSE06+D3(BJ)": [0.82, -0.16], "rev-vdW-DF2": [0.48, -0.48], "RPBE+D3(0)": [0.56, -0.56]}, "gap_between_the_cells_levels_at_Γ_eV": {"r²SCAN+rVV10": 0.96, "HSE06+D3(BJ)": 1.4}, "energy_of_deforming_the_sheet_alone_eV": 5.74}, "path": {"about": "From above to below, in r²SCAN+rVV10 on the quicker settings and the coarser mesh. Energies count from the landing from above, and the images' include the smearing's entropy. Images are only roughly relaxed, on springs, and can lie a few per cent over a saddle. Of two humps in a hop that mirror each other only one was climbed.", "steps": [{"minimum_eV": 0.0, "height_A": 1.56, "nearest_neighbours_A": {"Mo": [2.41, 2.41, 2.41]}}, {"hop": "climbed", "top_eV": 6.71, "images_height_A": [1.56, 1.39, 1.36, 1.29, 1.06, 0.79, 0.56, 0.31, 0.11, -0.09, -0.51, -0.82, -1.03, -1.2, -1.34, -1.49, -1.54, -1.54], "images_eV": [0.0, 0.29, 0.92, 2.0, 3.53, 4.6, 5.06, 5.55, 6.25, 6.71, 6.37, 6.05, 5.94, 5.77, 5.04, 4.2, 3.93, 3.86], "images_cell_moment_muB": [0.0, 0.0, 0.0, 0.0, 0.0, 0.0, 0.0, 0.0, 0.0, 0.0, 0.0, 0.0, 0.0, 0.0, 0.0, 0.0, 0.0, 0.0]}, {"minimum_eV": 3.86, "height_A": -1.54, "nearest_neighbours_A": {"S": [1.93], "Mo": [2.35, 2.35, 2.35]}}, {"hop": "climbed", "top_eV": 6.57, "images_height_A": [-1.54, -1.55, -1.58, -1.55, -1.54, -1.68, -1.8, -2.01, -2.16, -2.26, -2.39, -2.51, -2.7, -2.87, -3.1, -3.3, -3.38, -3.45, -3.47], "images_eV": [3.86, 3.97, 4.36, 5.12, 5.83, 6.09, 6.28, 6.05, 6.33, 6.57, 6.4, 6.09, 6.02, 6.23, 5.92, 4.94, 4.25, 3.95, 3.86], "images_cell_moment_muB": [0.0, 0.0, 0.0, 0.0, 0.0, 2.0, 0.0, 0.0, 0.0, 0.0, 0.0, 0.0, 0.0, 2.0, 2.0, 0.0, 0.0, 0.0, 0.0], "its_dips_relaxed": [{"minimum_eV": 5.99, "height_A": -2.0, "nearest_neighbours_A": {"S": [1.98], "Mo": [2.44, 2.44]}}, {"minimum_eV": 5.99, "height_A": -2.62, "nearest_neighbours_A": {"S": [1.98], "Mo": [2.55]}}]}, {"minimum_eV": 3.86, "height_A": -3.47, "nearest_neighbours_A": {"S": [1.93]}}], "crosses_this_far_from_the_axis_A": 0.1}, "structures": {"about": "Cartesian positions in Å, from r²SCAN+rVV10, of the guest and then of 24 of the sheet's atoms about its way.", "cell": [[14.29, 8.25, 0.0], [-14.29, 8.25, 0.0], [0.0, 0.0, 17.0]], "empty": ["Mo 3.14 -1.81 -0.03", "Mo 1.53 0.89 -0.08", "S 3.08 0.00 1.52", "S 3.17 0.02 -1.60", "Mo 4.74 0.92 0.00", "Mo -1.53 0.89 -0.08", "S 0.00 0.00 -1.66", "Mo -3.17 3.65 0.00", "S -1.54 2.67 1.52", "S -1.60 2.73 -1.60", "Mo 0.00 3.63 -0.03", "S 1.54 2.67 1.52", "S 1.60 2.73 -1.60", "Mo -1.58 -4.57 0.00", "Mo -3.14 -1.81 -0.03", "S -1.54 -2.67 1.52", "S -1.56 -2.75 -1.60", "Mo 1.58 -4.57 0.00", "Mo 0.00 -1.77 -0.08", "S 1.54 -2.67 1.52", "S 1.56 -2.75 -1.60", "Mo -4.74 0.92 0.00", "S -3.08 0.00 1.52", "S -3.17 0.02 -1.60"], "landing_from_above": ["S 0.00 0.00 1.56", "Mo 3.17 -1.83 0.00", "Mo 1.59 0.92 0.00", "S 3.18 0.00 1.56", "S 3.17 0.00 -1.56", "Mo 4.76 0.92 0.00", "Mo -1.59 0.92 0.00", "S 0.00 0.00 -1.56", "Mo -3.17 3.67 0.00", "S -1.59 2.75 1.56", "S -1.59 2.75 -1.56", "Mo 0.00 3.67 0.00", "S 1.59 2.75 1.56", "S 1.59 2.75 -1.56", "Mo -1.59 -4.58 0.00", "Mo -3.18 -1.83 0.00", "S -1.59 -2.75 1.56", "S -1.59 -2.75 -1.56", "Mo 1.59 -4.58 0.00", "Mo 0.00 -1.83 0.00", "S 1.59 -2.75 1.56", "S 1.59 -2.75 -1.56", "Mo -4.76 0.92 0.00", "S -3.18 0.00 1.56", "S -3.18 0.00 -1.56"], "landing_from_below": ["S 0.00 0.00 -3.50", "Mo 3.14 -1.81 -0.03", "Mo 1.56 0.90 -0.07", "S 3.10 -0.01 1.53", "S 3.17 0.03 -1.60", "Mo 4.75 0.91 0.00", "Mo -1.56 0.90 -0.06", "S 0.00 0.00 -1.58", "Mo -3.17 3.65 0.00", "S -1.54 2.69 1.53", "S -1.61 2.73 -1.59", "Mo 0.00 3.63 -0.03", "S 1.54 2.69 1.53", "S 1.61 2.73 -1.60", "Mo -1.58 -4.57 0.00", "Mo -3.14 -1.81 -0.03", "S -1.55 -2.68 1.53", "S -1.56 -2.76 -1.60", "Mo 1.58 -4.57 0.00", "Mo 0.00 -1.81 -0.07", "S 1.55 -2.68 1.53", "S 1.56 -2.76 -1.60", "Mo -4.75 0.91 0.00", "S -3.10 -0.01 1.53", "S -3.17 0.03 -1.59"], "top_of_the_path": ["S -0.01 0.00 -0.09", "Mo 3.16 -1.86 -0.09", "Mo 1.92 1.11 -0.53", "S 3.10 0.05 1.34", "S 3.46 -0.09 -1.79", "Mo 4.84 0.89 -0.09", "Mo -1.93 1.11 0.08", "S 0.40 0.23 -2.18", "Mo -3.21 3.74 0.04", "S -1.60 2.85 1.61", "S -1.69 2.81 -1.60", "Mo -0.03 3.66 -0.09", "S 1.60 2.65 1.34", "S 1.65 3.04 -1.79", "Mo -1.65 -4.64 0.07", "Mo -3.15 -1.82 0.08", "S -1.62 -2.82 1.68", "S -1.64 -2.83 -1.53", "Mo 1.64 -4.65 0.03", "Mo 0.00 -2.23 0.07", "S 1.67 -2.81 1.61", "S 1.59 -2.87 -1.60", "Mo -4.85 0.89 0.07", "S -3.25 0.00 1.68", "S -3.27 0.00 -1.53"]}, "notes_on_the_results": {"doubts": ["At the top of the path the guest has pulled one of the sheet's atoms from its place."]}, "run_times": ["r²SCAN+rVV10 relaxations of the perfect sheet's unit in VASP, at eight lattice constants (3 atoms): 1,317 s on 8 vCPUs (AMD EPYC).", "r²SCAN+rVV10 relaxation in VASP, with any trials of other spin states, 12 runs (80 to 81 atoms): 375 to 12,378 s each on 32 vCPUs (AMD EPYC, Intel Xeon).", "a search for resting places and paths, by the learned potential PET-MAD-S 1.6 (81 atoms): 1,105 s on 8 vCPUs (Intel Xeon).", "r²SCAN+rVV10 relaxation of one image across its path, in VASP, 63 runs (81 atoms): 1,186 to 8,662 s each on 16 vCPUs (AMD EPYC, Intel Xeon).", "r²SCAN+rVV10 search for a saddle in VASP, which didn't settle, 2 runs (81 atoms): 6,846 to 9,391 s each on 32 vCPUs (AMD EPYC, Intel Xeon).", "r²SCAN+rVV10 search for the lowest crossing of two spin states, in VASP, 3 runs (81 atoms): 5,277 to 17,850 s each on 32 vCPUs (AMD EPYC).", "r²SCAN+rVV10 search for a saddle in VASP, with the guest's vibrations and any trials of other spin states there, 3 runs (81 atoms): 2,221 to 12,356 s each on 32 vCPUs (AMD EPYC, Intel Xeon).", "single points in VASP, with any trials of other spin states, by r²SCAN+rVV10, rev-vdW-DF2, RPBE+D3(0), 4 runs (80 to 81 atoms): 4,012 to 15,614 s each on 16 vCPUs (AMD EPYC, Intel Xeon).", "single points in VASP, with any trials of other spin states, by r²SCAN+rVV10, HSE06+D3(BJ), 4 runs (80 to 81 atoms): 2,617 to 12,967 s each on 32 vCPUs (AMD EPYC, Intel Xeon).", "single points in VASP, with any trials of other spin states, by r²SCAN+rVV10 (80 atoms): 5,934 s on 16 vCPUs (AMD EPYC).", "the guest's vibrations by finite differences, in r²SCAN+rVV10, in VASP (81 atoms): 1,012 s on 16 vCPUs (AMD EPYC).", "single points in VASP, with any trials of other spin states, by r²SCAN+rVV10, rev-vdW-DF2, RPBE+D3(0) (1 atoms): 748 s on 8 vCPUs (AMD EPYC).", "single points in VASP, with any trials of other spin states, by r²SCAN+rVV10, HSE06+D3(BJ) (1 atoms): 531 s on 8 vCPUs (AMD EPYC).", "single points in VASP, with any trials of other spin states, by r²SCAN+rVV10 (1 atoms): 139 s on 8 vCPUs (AMD EPYC)."]}